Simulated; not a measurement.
{"formula": "Ca2Rh2As", "space_group": "Fdd2", "property": "optical response and colour of a metal", "method": {"name": "r²SCAN", "program": "dft", "known_error": "In our tests on 21 metals, its reflectance near 633 nm missed the measured one by 4 percentage points in the median, but by 19 to 28 in copper, TiN and AuAl₂, and in an earlier test by 38 in VN."}, "notes": ["The spectrum is that of independent particles, without local fields or spin–orbit coupling. The free electrons' damping isn't calculated, but taken as 0.1 eV. The transitions between bands are smeared by 0.1 eV, and their lifetimes, which would smooth peaks and dips, are left out.", "A reflectance is a flat surface's at normal incidence, and the colour is that of its mirror reflection in daylight. They and ε are means over polarisations. The film is free-standing and has that mean ε, and the sunlight is AM1.5G. The sphere is far smaller than the wavelength, and a value for a range is a mean over photon energy.", "The lowest plasmon is taken as the first energy at which ε₁ rises through zero with an ε₂ under 2, or under 5 if that zero is sharp. The strongest peak of energy loss can lie far higher. Over 8 eV ε₁ often grazes zero, so the plasmon can be many eV wide, and another zero could have counted. Its energy hasn't been tested against measurement."], "structure": {"cell": {"a": 9.958, "b": 15.118, "c": 5.517}, "sites": [["Ca", "16b", 0.0806, 0.2032, 0], ["Rh", "16b", 0.0912, 0.1312, 0.4968], ["As", "8a", 0, 0, 0.3048]], "relaxed_in": "r²SCAN", "starting_structure": "a calculated one, made by putting other elements into a structure from the Materials Project or the Crystallography Open Database and relaxing it with the learned potential PET-OMat"}, "values": {"unscreened_plasma_energy_of_free_electrons_eV": 2.05, "least_unscreened_plasma_energy_over_polarisations_eV": 1.69, "polarisation_of_plasmon_and_onset": "along a", "lowest_plasmon_eV": 10.86, "interband_onset_eV": null, "reflectance_percent": {"450 nm": 45, "550 nm": 43, "633 nm": 47, "650 nm": 47}, "permittivity_at_633_nm": {"ε1": 2.4, "ε2": 12}, "interband_ε2": {"0.5 eV": 33, "0.75 eV": 38, "1 eV": 32, "1.25 eV": 23, "1.5 eV": 18, "2 eV": 12, "3 eV": 10, "5 eV": 6.6}, "colour_CIELAB": {"L*": 72, "a*": 2, "b*": -1, "C*": 2}, "sunlight_absorbed_by_an_opaque_piece_percent": 51, "daylight_through_a_10_nm_film_percent": 34, "width_of_hyperbolic_range_eV": 0.0, "absorption_of_a_small_sphere_in_water_um2_per_um3": {"400 to 700 nm": 18, "700 to 1350 nm": 5.6}, "mean_interband_ε2_from_800_to_2500_nm": 29}, "ground_state": {"method": "r²SCAN", "program": "dft", "energy_above_hull_meV_per_atom": 42, "magnetic_order": "none"}, "notes_on_the_results": {"notes": ["The free electrons' plasma energy is 2.05 eV (2.4 along a, 1.9 along b and 1.7 along c). The plasmon is given for light polarised along a, where the crystal conducts best. That polarisation's ε₁ first rises through zero at 0.39 eV, but with an ε₂ of 30 that is too damped to count as a plasmon. The lowest zero that is sharp, or has little loss, is the plasmon at 10.86 eV.", "Up to 8 eV, the mean ε₂ of the transitions between bands has local peaks of 38 at 0.8 eV and 6.6 at 5.1 eV. For light polarised along a, the ε₂ of the transitions between bands is already over 1 at 0.3 eV, the lowest energy that is looked at, so no onset is given. A clear window, in which it stays under 1 just above the plasmon, is looked for only where the plasmon lies under 5 eV.", "At 633 nm, by axis, ε is 4.3 + 16i along a, −5.3 + 11i along b and 8.3 + 11i along c. Depending on the polarisation, it reflects 46% along a, 56% along b and 38% along c, a contrast of 18 points.", "Between 0.5 and 5 eV, a small sphere of it in water absorbs with its most prominent peak at 4.40 eV, where its cross-section for each volume is 61 μm² per μm³ and ε is −0.20 + 5.1i for the polarisation that absorbs most. The sphere's plasmon needs ε₁ near −3.5 and a small ε₂.", "From 6.04 eV to 7.55 eV, ε₁ is negative for one polarisation and positive for another, and that is the widest of several such stretches. But to count as hyperbolic it has to be larger in size than ε₂ in both, and no such range is 0.05 eV wide. Within that stretch it comes nearest at 6.28 eV, where ε is 0.52 + 4.0i along a, −1.1 + 4.4i along b and 0.90 + 4.6i along c."]}, "run_times": {"this_property": ["r²SCAN single point with independent-particle optics (10 atoms, 324 k-points, 170 bands, k·p interpolation between the k-points): 3.6 min on 4 vCPUs (AMD EPYC)."]}}